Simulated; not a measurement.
{"formula": "Ni2FeAl", "space_group": "Fm-3m", "property": "orbital make-up of the electronic states", "method": {"name": "r²SCAN, with Löwdin's projections of the states", "program": "our DFT code", "known_error": "In our tests on 61 crystals, our DFT code and VASP agreed within 0.05 eV on a centre and 1 point on a share nine times in ten, but another choice of orbitals often changes a share by 10 to 60% of itself, and typically moves a centre by 0.1 eV, or by 0.3 for an early metal's d and 0.7 for a metal's p."}, "notes": ["Our DFT code projects the states on free atoms' orbitals, made orthogonal by Löwdin's method, and our own script averages over energy, so counts and shares are approximate.", "A shell's centre is the mean energy of the middle 80% of its filled states, over all its element's atoms, and its marks are the means around their 10% and 90% points. Its count includes its share of the bonds, so a formally empty shell has one too.", "Energies are from the Fermi level, and states are counted down to −12 eV, or −17 for Al 3p. A shell may have gaps between its marks, so its centre is a mean and needn't be a level. Weight in a distant band can pull a mark far out, and the centre too.", "Densities of states are of both spins, and are converged to about 5%, except beside narrow peaks and in dips. Those at the Fermi level are averaged over about 0.1 eV, so beside a steep edge they take in its tail.", "The rest of the states lies in shells that aren't named, such as most elements' outer s, or in no orbital, as between the atoms. Most metals' empty p shells aren't projected on, so their neighbours' counts and shares take in part of that weight.", "The remaining notes are on the crystal's structure and ground state.", "r²SCAN puts the magnetic metals Cr, Fe and Co too low in energy beside many of their compounds, so one that has been made can seem unstable, most of all where that element is among its competing phases.", "r²SCAN can give a metal moments that are too large, or that the real one lacks, and can choose the wrong order."], "values": {"filled_shells": {"Ni 3d": {"electrons_per_atom": 8.9, "centre_eV": -2.37, "lower_mark_eV": -4.1, "upper_mark_eV": -1.0}, "Fe 3d": {"electrons_per_atom": 6.6, "centre_eV": -3.6, "lower_mark_eV": -5.3, "upper_mark_eV": -1.3}, "Al 3p": {"electrons_per_atom": 2.8, "centre_eV": -4.09, "lower_mark_eV": -7.1, "upper_mark_eV": -1.2}}, "states_at_the_fermi_level_per_eV_per_atom": 0.96, "mean_states_per_eV_per_atom_in_ranges_from_the_fermi_level": {"−1.5 to 0 eV": 0.71, "−0.3 to 0 eV": 0.98, "0 to 0.3 eV": 0.71, "0 to 1.5 eV": 0.73}, "shares_at_the_fermi_level_percent": {"Ni 3d": 48, "Fe 3d": 34, "Al 3p": 10, "the rest": 8}, "states_at_the_fermi_level_per_eV_per_atom_of_its_element": {"Ni 3d": 0.92, "Fe 3d": 1.33, "Al 3p": 0.38}}, "structure": {"cell": {"a": 5.704}, "sites": [["Ni", "8c", 0.25, 0.25, 0.25], ["Fe", "4a", 0, 0, 0], ["Al", "4b", 0.5, 0.5, 0.5]], "relaxed_in": "r²SCAN", "starting_structure": "a calculated one from the Open Quantum Materials Database"}, "ground_state": {"method": "r²SCAN", "program": "our DFT code", "energy_above_hull_meV_per_atom": 48, "magnetic_order": "ferromagnetic"}, "notes_on_the_results": {"notes": ["Within 1.5 eV of the Fermi level the density of states, per eV and atom and averaged over about 0.1 eV, is highest (2.09) at the lower end of that range. Within 1.5 eV of the Fermi level it is lowest (0.15) at −0.90 eV."]}, "run_times": {"this_property": ["Our DFT code, r²SCAN single point with density of states (4 atoms, 11×11×11 k-mesh, 20×20×20 k-mesh for the density of states, spin-polarised): 19 s on 4 vCPUs (Intel Xeon)."]}}